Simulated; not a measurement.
{"formula": "Nb2Ru5GaSi2", "space_group": "P4/mbm", "property": "relaxed structure and formation energy", "method": {"name": "r²SCAN", "program": "dft", "known_error": "On alloys and other crystals with few anions or none in our tests, it missed measured formation enthalpies by 0.05 eV per atom and volumes by 1.5% on average. Its competing phases and elements may have used any of our builds. Put on one zero, their energies agreed within 0.13 meV per atom in nine of ten, but about one magnetic run in fifty ended in another state."}, "notes": ["A learned potential took the relaxation's first steps, and DFT finished it. No distortion of lower symmetry was looked for, except any that an order of spins or orbitals brings, so the crystal may be unstable against one.", "The hull is built from a list of measured and predicted phases of these elements, in the same method. Most of those were relaxed by a learned potential and then loosely by DFT, which in a few left the potential's cell as it was.", "In our tests the cohesive energies of 22 transition metals missed by 0.4 eV per atom on average, and a compound carries its elements' errors in proportion.", "The states at the Fermi level are averaged over about 0.1 eV.", "A label such as Ru1 counts that element's sites, in the structure's order.", "The formation energy is relative to bcc Nb, hcp Ru, α-Ga and diamond Si.", "Our list of phases has no other structure of this formula, so none was compared."], "structure": {"cell": {"a": 9.639, "c": 3.082}, "sites": [["Nb", "4g", 0.1741, 0.6741, 0], ["Ru", "2c", 0, 0.5, 0.5], ["Ru", "8j", 0.0639, 0.2053, 0.5], ["Ga", "2a", 0, 0, 0], ["Si", "4g", 0.3707, 0.8707, 0]], "relaxed_in": "r²SCAN", "before_relaxation": {"source": "a calculated one from the Alexandria database", "space_group": "P4/mbm", "cell": {"a": 9.724, "c": 3.099}, "sites": [["Nb", "4g", 0.1744, 0.6744, 0], ["Ru", "2c", 0, 0.5, 0.5], ["Ru", "8j", 0.0624, 0.2047, 0.5], ["Ga", "2a", 0, 0, 0], ["Si", "4g", 0.3707, 0.8707, 0]]}}, "values": {"formation_energy_eV_per_atom": -0.514, "energy_above_hull_meV_per_atom": 84, "cohesive_energy_eV_per_atom": 6.17, "band_gap_eV": 0.0, "states_at_fermi_level_per_eV_per_atom": 0.29, "unenhanced_sommerfeld_coefficient_mJ_per_K2_per_mol_of_atoms": 0.69, "density_g_per_cm3": 9.47, "volume_Å3_per_atom": 14.32, "magnetic_order": "none", "dimensions_of_bonding": 3, "is_polar": false, "nearest_neighbours_Å": {"Ru–Si": 2.31, "Ru–Ga": 2.58, "Nb–Si": 2.68}, "neighbours": {"Nb": "3 Si (1 at 2.68 and 2 at 2.96 Å), 10 Ru (2 at 2.83, 4 at 2.97 and 4 at 3.00 Å) and 2 Nb at 3.08 Å", "Ru1": "4 Si at 2.34 Å, 4 Nb at 2.83 Å and 6 Ru (4 at 2.91 and 2 at 3.08 Å)", "Ru2": "2 Si at 2.31 Å (84° apart), 2 Ga at 2.58 Å, 6 Ru at 2.91 to 3.15 Å and 4 Nb (2 at 2.97 and 2 at 3.00 Å)", "Ga": "8 Ru at 2.58 Å [cube]", "Si": "6 Ru (4 at 2.31 and 2 at 2.34 Å) and 3 Nb (1 at 2.68 and 2 at 2.96 Å)"}, "shortest_distances_of_other_pairs_Å": {"Ga–Ga": 3.08, "Si–Si": 3.08, "Nb–Ga": 3.56, "Ga–Si": 3.78}, "lowest_mixture_of_other_formulas": [{"formula": "Ru2NbGa", "space_group": "Fm-3m", "share_of_atoms": 0.4, "formation_energy_eV_per_atom": -0.587, "structure_is_from": "the Materials Project"}, {"formula": "RuSi", "space_group": "P2_13", "share_of_atoms": 0.25, "formation_energy_eV_per_atom": -0.66, "structure_is_from": "the Materials Project"}, {"formula": "Nb2Ru5Si", "space_group": "Pbam", "share_of_atoms": 0.2, "formation_energy_eV_per_atom": -0.443, "structure_is_by_analogy": true}, {"formula": "NbRuSi", "space_group": "Pnma", "share_of_atoms": 0.15, "formation_energy_eV_per_atom": -0.732, "structure_is_by_analogy": true}], "energy_above_that_mixture_meV_per_atom": 84}, "notes_on_the_results": {"notes": ["No lower state came from starting with parallel or opposed spins. The first, coarse run had moments, which died in the relaxation.", "Its electrons could fill whole bands, but these overlap the next by at least 1.43 eV."]}, "run_times": {"relaxation_and_ground_state": ["The learned potential PET-MAD, first guess at the structure, which DFT may not use (20 atoms): 16 s on 4 vCPUs (AMD EPYC).", "r²SCAN single point, 5 runs (20 atoms): from 14 s (108 k-points, light settings) to 34 s (32 k-points, spin-polarised) on 4 vCPUs (Intel Xeon), summing to 2.3 min.", "r²SCAN single point, 6 runs: from 15 s (20 atoms, 324 k-points) to 49 s (40 atoms, 54 k-points, spin-polarised, light settings) on 16 vCPUs (Intel Xeon), summing to 2.5 min.", "r²SCAN relaxation, 2 runs (20 atoms, 126 k-points, spin-polarised, 6 steps): 33 to 41 s each on 16 vCPUs (Intel Xeon).", "r²SCAN single point with band energies (20 atoms, 144 k-points, bands at 108 k-points): 22 s on 16 vCPUs (Intel Xeon).", "Together these used 77 vCPU-minutes."]}}